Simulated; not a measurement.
{"formula": "Rb2WCl4F2", "space_group": "C2/m", "property": "magnetic ground state among collinear orders", "method": {"name": "r²SCAN+U+rVV10 (U = 3 eV on W)", "program": "dft", "known_error": "On oxides and halides with a U in our tests, it told rightly whether a magnet has a net moment or is an antiferromagnet in 158 of 184, missed measured ordered moments by 0.3 μB on average, and gave an order to 10 of 11 that really have none. Its competing phases and elements may have used any of our builds. Put on one zero, their energies agreed within 0.13 meV per atom in nine of ten, but about one magnetic run in fifty ended in another state."}, "notes": ["The moments are spins alone, and a site's is that within a sphere whose radius is about 0.4 of its atom's shortest bond. That holds only a third to three quarters of a 4d or 5d ion's spin.", "The values with spin–orbit coupling rest on a further run, with no atom moved and the spins started along c. All the others leave it out.", "The magnetic orders were compared without spin–orbit coupling, which is strong on W, and can change which is lowest."], "caution": "Some of these results are doubtful; see the notes after them.", "values": {"magnetic_order": "antiferromagnetic", "kind_of_order_is_decided_in_this_method": true, "net_moment_μB_per_formula_unit": 0.0, "site_moments_μB": {"W": [0.87, -0.87]}, "with_spin_orbit": {"sizes_of_spin_moments_μB": {"W": 0.85}}, "without_it_on_the_same_k_points": {"sizes_of_spin_moments_μB": {"W": 0.87}}, "list_of_orders": [{"order": "the ground state's order (spins opposed in all of the W–W pairs at 5.58 Å and half at 6.60 Å)", "energy_meV_per_magnetic_atom": -2.5}, {"order": "spins opposed in none of the W–W pairs at 5.58 Å and half at 6.60 Å", "energy_meV_per_magnetic_atom": -2.2}, {"order": "spins opposed in all of the W–W pairs at 5.58 Å and none at 6.60 Å", "energy_meV_per_magnetic_atom": -0.2}, {"order": "spins opposed in all of the W–W pairs at 5.58 Å and all at 6.60 Å", "energy_meV_per_magnetic_atom": -0.2}, {"order": "parallel spins", "energy_meV_per_magnetic_atom": 0}]}, "structure": {"cell": {"a": 11.199, "b": 6.986, "c": 5.584, "beta": 101}, "sites": [["Rb", "4i", 0.3337, 0, 0.6771], ["W", "2a", 0, 0, 0], ["Cl", "8j", 0.0976, 0.2454, 0.8016], ["F", "4i", 0.1388, 0, 0.2683]], "relaxed_in": "r²SCAN+U+rVV10 (U = 3 eV on W)", "starting_structure": "a calculated one from the Alexandria database"}, "ground_state": {"method": "r²SCAN+U+rVV10", "program": "dft", "energy_above_hull_meV_per_atom": 6}, "notes_on_the_results": {"notes": ["By their coarse meshes of k-points, the list's energies can be several meV off.", "Spins are opposed in all of the W–W pairs at 5.58 Å and in half at 6.60 Å. The spins form alternating (1 1 −1) layers, 4.2 Å apart.", "This is the lowest state found from seven collinear starts. The list's distances and energies, per W, are from rougher runs with fewer k-points, on the structure relaxed from parallel spins. With the full k-points, and relaxed only where that promised a gain, this state lies 2.5 meV per W below parallel spins. Relaxing this order promised next to no gain, so its structure is the one to which the parallel start relaxed. The list leaves out further states, from 0.0 up.", "The electrons with a U may settle in several states, and this is the lowest that a search found in this cell.", "The gap in r²SCAN+U+rVV10 may be too narrow, but a U on Mo or W can also open a gap in a crystal that is really a metal."]}}